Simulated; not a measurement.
{"property": "core-level binding energies and their shifts (XPS)", "surface": "amorphous Ta₂O₅ with 4.7 OH per nm²", "species": "SiH2Cl2 (dichlorosilane), after a reaction on the surface. It is split into ClH2Si (bonded to the surface's O) and Cl (bonded to the surface's Ta). Within the adsorbate 1 Si–Cl bond opened. Within the slab 1 O–H bond opened and 1 O–H bond formed.", "structure_from": "r²SCAN+rVV10 in our DFT code relaxed it, after a search with a learned potential. That search was for the whole adsorbate and met this product on the way, so other products may lie lower, and the barrier to it wasn't calculated. In that functional it lies at -1.83 eV from the clean slab and the free adsorbate.", "series": ["Core levels of the products of the adsorption of the chlorosilanes on amorphous Ta₂O₅ with 4.7 OH per nm², changing the number of Cl", "Core levels of the products of the adsorption of SiH2Cl2 on hydroxylated amorphous oxides, changing the oxide"], "slab": "The slab was cut from a glass that the learned potential PET-MAD-S 1.6 quenched from the melt, and that r²SCAN+rVV10 relaxed to zero stress. Its lower part is held, and carries three split water molecules. That potential placed the water, and annealed the slab, and r²SCAN+rVV10 then chose among several forms. Here its cell has 66 O, 24 Ta, 14 H, Si and 2 Cl in all, on 1.27 nm², which makes 0.79 of the added species per nm². This is one patch of 1.3 nm² of one glass, whose sites differ from each other and from other patches'. The clean face is metastable, as a rearranged form of a slab of 102 atoms lies about 1.0 eV lower in r²SCAN+rVV10.", "definition": "A binding energy is the energy that takes one electron out of that atom's core shell, with the other electrons relaxed and the nuclei held, as in the main line of an X-ray photoelectron spectrum (XPS). It counts from the clean face's vacuum level, with the substrate's own lines held where they are on the clean face, as spectra are aligned in practice. A measured spectrum counts from the sample's Fermi level, and so lies several eV lower, so it's the distances between the lines here, the substrate's included, that compare with one. A shift is this line less the other, so that a positive one is a higher binding energy. Its initial-state part is the change in the depth of the shell's Kohn–Sham level without a hole, and its final-state part is the rest, which is negative where the hole is better screened. Satellites, multiplets and vibrations are left out.", "method": "Plane-wave PAW DFT in VASP 6.6.1, in r²SCAN, HSE06 and PBEsol, all on that one structure, with a cutoff of 450 eV, real-space projectors, Gaussian smearing of 0.05 eV, the Γ point, and the Coulomb kernel cut off across the vacuum. The PAW files are O, Ta_pv, H, Si_GW and Cl_GW. Each energy is the difference of two self-consistent total energies, with and without the hole (ΔSCF). The hole is spherical and has no spin, and the rest of the core is frozen. The runs have no spin. The electron leaves the slab. Our own classical correction turns the thin slab, with a hole in every cell, into a thick solid with one hole. It treats the hole as a charge in a layered dielectric (after Komsa and Pasquarello, Phys. Rev. Lett. 110, 095505, 2013), whose permittivity is the slab's own answer to a field in r²SCAN. With a hole the bands' fillings are held, with few or no empty bands, so VASP's warnings of too few bands and of their order are expected. The energy is minimised until a step gains under 3 meV, or for at most 16 steps (twice, if those still gain over 30), in PBEsol from the ground state's orbitals, and then in each other functional from the last one's. That aims at the state which grows out of the ground state, though where the hole pulls an empty level down, electrons can drift into it. Charges are Bader's, from critic2, and count the hole's own. They're only a rough guide to a shift, since a hole makes its atom's basin swell, and the border between two atoms of one element moves easily. So a species' gain of Bader electrons overstates what the hole draws from the slab, most of all where its atom is bonded to the surface. A bond here is a distance within about 0.4 Å of the sum of two covalent radii. For H that is 0.3 Å, so a line's fragment may be named without an H that bridges to the surface.", "scale": "The calculation gives only differences, so each functional is made to match one measured line of each element, which no shift depends on: Si 2p3/2 at 107.1 eV in SiH4 gas (our estimate from the 107.3 eV that Ozaki et al., 2016 give for Si 2p, which we take for the doublet's centre); Cl 2p3/2 at 207.39 eV in HCl gas (as given by Beach, 1985); Ta 4f7/2 at 21.6 eV from the Fermi level in tantalum (as given by the X-Ray Data Booklet), with HSE06 made to match r²SCAN on TaCl5 gas instead; O 1s at 539.9 eV in H2O gas (as given by Ozaki et al., 2016). ", "known_errors": "Our lab check was on OH, water and small molecules on oxides, half of them on TiO₂. r²SCAN missed 14 measured shifts between two lines of one element in one sample by 0.30 eV on average, or 11% of their mean size (HSE06 by 0.31 eV and PBEsol by 0.29 eV), and by 1.1 at most, and had the right sign in 14 of the 14 of 0.2 eV or more. It missed 4 distances between lines of unlike elements by 0.34 eV on average, or 0.16% (HSE06 by 0.26 eV and PBEsol by 0.53 eV), and by 0.5 at most. That met our own marks. It had no case like this one, with such a species on this sort of substrate, so these values' errors may be larger. A transition metal's own line in a compound is less sure: r²SCAN missed 6 measured shifts of Ti, Cr, Fe and Co between gases by 0.45 eV on average, or 18% (HSE06 by 0.30 eV). The scale of Ta is set in a metallic crystal, and carries over to other materials less well. On such scales r²SCAN's binding energies of gases were off from measurements by -0.1 to +0.1 eV for Sn, -1.2 to -0.3 eV for Ti, -1.1 to -0.3 eV for Cr, +0.3 to +0.4 eV for Fe and +0.2 to +0.9 eV for Co (at most 0.3%), and no other element was tested. A distance between such a line and another element's has that error too, and shifts between like compounds should be surer. On the molecules by which we chose the PAW files, r²SCAN's shifts differed on average from those of all-electron PySCF, whose whole core relaxes, by 0.18 eV for Si (7%; 6 molecules; 0.11 eV in the final-state part alone), 0.09 eV for Cl (3%; 7 molecules; 0.03 eV in the final-state part alone), 0.19 eV for Ta (6%; 3 molecules; 0.07 eV in the final-state part alone) and 0.03 eV for O (2%; 8 molecules; 0.05 eV in the final-state part alone). In tests on a few insulators and semiconductors, a line moved by 0.03 eV on average and 0.16 at most with the holes twice as far apart, at the same coverage (21 holes, in PBEsol); by 0.03 eV on average and 0.10 at most with a thicker slab (9 holes, in PBEsol); by 0.01 eV on average and 0.08 at most with a finer k-mesh (15 holes, in PBEsol); by 0.03 eV on average and 0.13 at most with a cutoff of 600 eV and exact projectors (9 holes, in r²SCAN). Between our thin slabs of one compound, the distance of the substrate's own lines from each other varies by up to about 0.4 eV (0.7 in SrTiO₃). No shift of a surface species from a free molecule was checked against measurements, and such a one also has the error of the face's vacuum level. The lines are for this coverage, and include the field of the species in the other cells. In three PBEsol tests outside metals, a quarter of the coverage moved a line by 0.14 to 0.37 eV, or 14 to 27% of the species' change to the vacuum level. A line also depends on its structure: bonds 0.02 Å shorter moved one molecule's Hf 4f by 0.22 eV.", "substrate": {"about": "Its own lines are of a hole on one atom near the clean slab's middle, which is only 6 Å under its outermost atoms, moved by their initial-state shifts to the mean of that element's atoms there.", "binding_energy_eV": {"Ta 4f7/2": {"r²SCAN": 31.09, "HSE06": 31.19, "PBEsol": 30.48}, "O 1s": {"r²SCAN": 535.23, "HSE06": 535.32, "PBEsol": 535.34}}, "standard_deviation_of_those_atoms'_levels_in_r²SCAN_eV": {"Ta": 0.24, "O": 0.39}, "electronic_permittivity_in_the_slab's_middle_in_r²SCAN": 4.7, "change_of_the_vacuum_level_from_the_clean_face's_in_r²SCAN_eV": 0.6}, "lines": [{"line": "Si 2p3/2", "atom": "Si1", "which_is": "Si in ClH2Si, bonded to 2 H and Cl, and to O of the surface", "atoms_like_it_with_itself": 1, "bond_lengths_ang": {"H": [1.48, 1.48], "Cl": [2.08], "surface O": [1.61]}, "height_over_the_clean_face's_outermost_heavy_atom_ang": 0.5, "binding_energy_eV": {"r²SCAN": 106.71, "HSE06": 106.79, "PBEsol": 106.58}, "shifts": [{"from": "free SiH2Cl2's Si bonded to 2 H and 2 Cl", "eV": {"r²SCAN": -2.14, "HSE06": -2.1, "PBEsol": -2.16}, "initial-state_part_in_r²SCAN_eV": -1.07, "final-state_part_in_r²SCAN_eV": -1.07}], "in_r²SCAN": {"bader_charge_without_and_with_the_hole_e": [2.85, 2.37], "species'_gain_of_bader_electrons_with_the_hole": 0.29, "correction_for_the_hole's_images_already_included_eV": 2.78}}, {"line": "Cl 2p3/2", "atom": "Cl2", "which_is": "Cl, bonded to Ta of the surface", "atoms_like_it_with_itself": 1, "bond_lengths_ang": {"surface Ta": [2.42]}, "height_over_the_clean_face's_outermost_heavy_atom_ang": 0.0, "binding_energy_eV": {"r²SCAN": 202.59, "HSE06": 202.64, "PBEsol": 202.61}, "shifts": [{"from": "free SiH2Cl2's Cl bonded to Si", "eV": {"r²SCAN": -3.87, "HSE06": -3.8, "PBEsol": -3.85}, "initial-state_part_in_r²SCAN_eV": -2.17, "final-state_part_in_r²SCAN_eV": -1.7}], "in_r²SCAN": {"bader_charge_without_and_with_the_hole_e": [-0.66, 0.06], "species'_gain_of_bader_electrons_with_the_hole": 0.27, "correction_for_the_hole's_images_already_included_eV": 2.62}}, {"line": "Cl 2p3/2", "atom": "Cl3", "which_is": "Cl in ClH2Si, bonded to Si", "atoms_like_it_with_itself": 1, "bond_lengths_ang": {"Si": [2.08]}, "hydrogen_bonds": ["accepted from O, 2.40 Å from the H"], "height_over_the_clean_face's_outermost_heavy_atom_ang": 1.1, "binding_energy_eV": {"r²SCAN": 204.71, "HSE06": 204.72, "PBEsol": 204.7}, "shifts": [{"from": "free SiH2Cl2's Cl bonded to Si", "eV": {"r²SCAN": -1.74, "HSE06": -1.72, "PBEsol": -1.75}, "initial-state_part_in_r²SCAN_eV": -0.54, "final-state_part_in_r²SCAN_eV": -1.2}], "in_r²SCAN": {"bader_charge_without_and_with_the_hole_e": [-0.76, 0.02], "species'_gain_of_bader_electrons_with_the_hole": 0.16, "correction_for_the_hole's_images_already_included_eV": 2.85}}, {"line": "Ta 4f7/2", "atom": "Ta4", "which_is": "surface Ta bonded to 5 O, and to Cl of the species", "atoms_like_it_with_itself": 1, "bond_lengths_ang": {"O": [1.93, 1.93, 1.94, 2.0, 2.11], "species Cl": [2.42]}, "height_over_the_clean_face's_outermost_heavy_atom_ang": -1.9, "binding_energy_eV": {"r²SCAN": 30.94, "HSE06": 31.03, "PBEsol": 30.32}, "shifts": [{"from": "the substrate's own line", "eV": {"r²SCAN": -0.15, "HSE06": -0.16, "PBEsol": -0.16}, "initial-state_part_in_r²SCAN_eV": -0.23, "final-state_part_in_r²SCAN_eV": 0.08}], "in_r²SCAN": {"bader_charge_without_and_with_the_hole_e": [2.91, 2.76], "correction_for_the_hole's_images_already_included_eV": 2.43}}, {"line": "O 1s", "atom": "O5", "which_is": "surface O bonded to Ta, and to Si of the species", "atoms_like_it_with_itself": 1, "bond_lengths_ang": {"Ta": [2.0], "species Si": [1.61]}, "hydrogen_bonds": ["accepted from O, 2.28 Å from the H"], "height_over_the_clean_face's_outermost_heavy_atom_ang": -1.1, "binding_energy_eV": {"r²SCAN": 535.75, "HSE06": 535.75, "PBEsol": 535.81}, "shifts": [{"from": "the substrate's own line", "eV": {"r²SCAN": 0.52, "HSE06": 0.44, "PBEsol": 0.47}, "initial-state_part_in_r²SCAN_eV": -0.22, "final-state_part_in_r²SCAN_eV": 0.74}], "in_r²SCAN": {"bader_charge_without_and_with_the_hole_e": [-1.46, -0.85], "correction_for_the_hole's_images_already_included_eV": 2.58}}, {"line": "O 1s", "atom": "O6", "which_is": "surface O bonded to 2 H and Ta", "atoms_like_it_with_itself": 1, "bond_lengths_ang": {"H": [0.97, 0.97], "Ta": [2.28]}, "hydrogen_bonds": ["donated to O, 2.28 Å from the H"], "height_over_the_clean_face's_outermost_heavy_atom_ang": -2.0, "binding_energy_eV": {"r²SCAN": 539.12, "HSE06": 539.17, "PBEsol": 538.98}, "shifts": [{"from": "the substrate's own line", "eV": {"r²SCAN": 3.88, "HSE06": 3.86, "PBEsol": 3.64}, "initial-state_part_in_r²SCAN_eV": 1.65, "final-state_part_in_r²SCAN_eV": 2.23}], "in_r²SCAN": {"bader_charge_without_and_with_the_hole_e": [-1.29, -0.83], "correction_for_the_hole's_images_already_included_eV": 2.42}}], "agreement_of_the_functionals": {"shifts_whose_sign_they_agree_on": 6, "shifts_whose_sign_they_disagree_on": 0, "their_mean_span": "0.09 eV, or 4% of the shifts' mean size"}, "clean_face's_top_atoms'_binding_energies_in_r²SCAN_eV": ["O bonded to H and Ta, 1.2 Å deep: 535.55", "O bonded to H and Ta, 0.3 Å deep: 537.35", "Ta bonded to 5 O, 3.6 Å deep: 30.95", "O bonded to H and 2 Ta, 1.8 Å deep: 536.95", "O bonded to 2 Ta, 3.0 Å deep: 535.31", "Ta bonded to 6 O, 2.8 Å deep: 30.89", "O bonded to 3 Ta, 2.8 Å deep: 535.59"], "structure": {"about": "In Å, with z along the outward normal. The atoms with lines are numbered, and the rest of the species and the slab's nearest atoms follow.", "cell_ang": [[11.128, 0.0, 0.0], [-0.443, 11.412, 0.0], [0.0, 0.0, 24.0]], "atoms": ["Si1 0.00 0.00 0.00", "Cl2 3.47 -3.56 -0.45", "Cl3 1.97 0.03 0.67", "Ta4 4.61 -4.54 -2.35", "O5 -0.05 -0.47 -1.54", "O6 -1.24 -3.29 -2.47", "H -0.50 1.38 0.18", "H -0.70 -0.97 0.86", "H -1.95 -3.69 -1.95", "H -0.86 -2.56 -1.95", "O 3.90 -6.32 -2.13", "O 6.13 -4.43 -1.17", "O 5.83 -5.20 -3.70", "O 2.90 -4.15 -3.32", "Ta 0.58 0.10 -3.34", "O 4.89 -2.65 -3.24", "Ta -1.83 -2.54 -4.54", "H 2.25 2.33 0.04", "H 6.02 -4.06 -0.29", "O -0.49 -1.34 -4.02", "H 2.57 0.73 -1.86", "O -2.65 -4.47 -4.55", "O -3.30 -1.73 -3.50", "O 2.14 -1.23 -3.13", "O 1.99 1.28 -2.40", "O -0.54 1.62 -3.47", "O -0.53 -3.78 -5.45", "Ta 3.05 -2.48 -4.10", "O 2.43 3.12 -0.48", "O 4.52 -4.85 -5.85"]}, "run_times": ["the ground state of a slab in VASP, in PBEsol and then r²SCAN and then HSE06, with its answer to a field (107 atoms): 2,274 s on 16 vCPUs (AMD EPYC).", "a core hole of a slab in VASP, in PBEsol and then r²SCAN and then HSE06, 6 runs (107 atoms): 694 to 1,244 s each on 16 vCPUs (AMD EPYC, Intel Xeon)."]}